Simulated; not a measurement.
{"formula": "Pd2In3", "space_group": "P-3m1", "property": "surface energy and work function", "of": {"face": "(1 0 -1 0)", "termination": "half a plane of In, with PdIn at 1.32 Å beneath it as cut"}, "method": {"name": "r²SCAN on a slab", "program": "dft", "known_error": "In our r²SCAN tests, work functions were 0.2 eV too low on average and up to 0.7 (37 faces of 16 crystals), and five elements' mean surface energies within 21% of measurement; compounds' are untested."}, "notes": ["The surface stress is rough: in our test on one face of a metal, it went from 0.8 to 1.9 N/m with the mesh and the thickness.", "The cut leaves half of one plane on each side, and a face that ends in a whole plane can have very different values.", "The cut breaks 19.8 Pd–In (2.76 to 2.87 Å), 15.8 In–In (3.08 to 3.29 Å) and 4.0 Pd–Pd (3.11 Å) bonds per nm², for the two new faces together.", "The slab is bare and stoichiometric. A learned potential (PET-OMat) chose its cut and starting positions, from which r²SCAN relaxed it. A reconstruction may have been missed, and no other thickness was tried."], "structure": {"cell": {"a": 4.562, "c": 5.537}, "sites": [["Pd", "2d", "1/3", "2/3", 0.1493], ["In", "1a", 0, 0, 0], ["In", "2d", "1/3", "2/3", 0.6445]], "relaxed_in": "r²SCAN", "starting_structure": "a calculated one from the Materials Project", "slab": {"atoms": 40, "thickness_A": 15.8, "surface_cell": {"a": 5.54, "b": 9.12, "gamma": 90.0}}}, "values": {"surface_energy_J_per_m2": 1.03, "work_function_eV": 4.32, "tensile_surface_stress_averaged_over_directions_N_per_m": 0.9, "outer_atoms_move_out_from_slab_middle_A": {"In": 0.0}}, "ground_state": {"method": "r²SCAN", "program": "dft", "energy_above_hull_meV_per_atom": 0, "magnetic_order": "none"}, "notes_on_the_results": {"notes": ["Another cut of this face gives 1.02 J/m², as the mean of its two sides."]}, "run_times": {"this_property": ["The learned potential PET-OMat, first guess at the structure, which DFT may not use (5 atoms): 6 s on 4 vCPUs (AMD EPYC).", "The learned potential PET-OMat, screening and relaxations of candidate slabs, 3 runs (at most 112 atoms): from 23 s (1 face) to 1.9 min (12 faces) on 16 vCPUs, summing to 2.9 min.", "r²SCAN relaxation in a fixed cell, 4 runs (cell with vacuum): from 16 s (15 atoms, 64 k-points, 4 steps) to 3.4 min (40 atoms, 28 k-points, 4 steps) on 16 vCPUs (AMD EPYC), summing to 7.6 min.", "r²SCAN single point, 4 runs: from 35 s (20 atoms, 120 k-points, cell with vacuum) to 1.9 min (40 atoms, 60 k-points, cell with vacuum) on 16 vCPUs (AMD EPYC), summing to 3.8 min.", "r²SCAN single point, 4 runs: from 8 s (5 atoms, 12×12×12 k-mesh) to 3.5 min (5 atoms, 3,024 k-points) on 4 vCPUs (AMD EPYC), summing to 6.8 min.", "Together these used 4.3 vCPU-hours.", "These runs were for 4 cuts of its faces together."]}}